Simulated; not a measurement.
{"formula": "PdSe", "space_group": "P4_2/m", "property": "phonon spectrum", "method": {"name": "harmonic phonons by finite displacements in r²SCAN", "program": "The DFT code for the forces and phonopy 4.13 for the interpolation, with our own scripts for the force constants and sums", "known_error": "In our tests on crystals that r²SCAN makes metals without moments, the entropy at 298 K was typically 2% from the measured one and at worst 13% too low (13 crystals), the highest optical frequency at Γ, without any longitudinal shift, typically 4% and at worst 14% (14), and the zone's boundary wasn't tested."}, "notes": ["The force constants are from frozen waves at 6 distinct wavevectors, on a superlattice that is at least 13 Å across.", "The electrons are smeared by 0.15 eV, which weakens any anomaly that comes from the Fermi surface.", "The sums over the modes are given whether or not the crystal survives to each temperature, and leave out anharmonicity, thermal expansion and the electrons' part.", "The k-points can move a metal's low modes far: in our tests a denser mesh raised one by half in one metal, and made a large imaginary one real in another.", "An instability that the Fermi surface causes between the calculated wavevectors could be missed, as could a weak one to a uniform strain.", "The Debye temperature is that of a Debye spectrum with the same mean frequency, and can lie far from the usual one, which rests on the sound waves.", "The dispersion's lines are in the reciprocal axes of the conventional cell, and run from Γ up to the wave that doubles the primitive cell. A point with * is interpolated, which is least sure for the lowest branches, and can make a real mode imaginary."], "caution": "Some of these results are doubtful; see the notes after them.", "values": {"has_imaginary_modes": false, "highest_frequency_cm-1": 260, "optical_frequencies_at_gamma_cm-1": [60, 85, 90, 90, 94, 94, 96, 96, 98, 98, 101, 105, 116, 117, 117, 119, 119, 134, 170, 170, 170, 188, 188, 193, 194, 200, 217, 220, 222, 222, 222, 226, 226, 230, 230, 232, 235, 235, 237, 243, 252, 252, 257, 259, 259], "frequencies_at_zone_boundary_cm-1": {"Z": [29, 29, 67, 67, 68, 68, 87, 87, 95, 95, 103, 103, 109, 109, 111, 111, 112, 112, 133, 133, 135, 135, 172, 172, 190, 190, 197, 197, 204, 204, 208, 208, 217, 217, 230, 230, 232, 232, 233, 233, 246, 246, 248, 248, 253, 253, 258, 258], "X": [39, 43, 56, 61, 64, 66, 81, 84, 86, 91, 97, 103, 105, 107, 110, 112, 117, 124, 128, 130, 138, 146, 172, 177, 179, 191, 194, 198, 204, 208, 213, 213, 222, 223, 224, 230, 231, 235, 236, 237, 244, 244, 246, 247, 249, 249, 258, 259], "R": [56, 59, 61, 64, 66, 66, 70, 75, 93, 93, 93, 105, 108, 109, 110, 111, 119, 132, 132, 139, 139, 146, 153, 154, 184, 186, 198, 198, 203, 209, 213, 217, 219, 221, 226, 228, 228, 234, 235, 239, 240, 242, 248, 249, 250, 252, 260, 260], "M": [58, 58, 62, 64, 64, 64, 64, 72, 87, 94, 96, 106, 106, 106, 106, 106, 107, 138, 138, 141, 148, 149, 153, 153, 176, 178, 194, 206, 212, 212, 215, 215, 217, 221, 225, 230, 230, 240, 240, 242, 243, 243, 243, 244, 250, 250, 257, 258], "A": [68, 68, 71, 71, 72, 72, 80, 80, 85, 85, 85, 85, 103, 103, 103, 103, 122, 122, 137, 137, 145, 145, 159, 159, 183, 183, 202, 202, 205, 205, 214, 214, 218, 218, 228, 228, 235, 235, 241, 241, 241, 241, 244, 244, 252, 252, 258, 258]}, "dispersion_cm-1": {"(ζ, 0, 0)": {"ζ = 0": [0, 0, 0, 60, 85, 90, 90, 94, 94, 96, 96, 98, 98, 101, 105, 116, 117, 117, 119, 119, 134, 170, 170, 170, 188, 188, 193, 194, 200, 217, 220, 222, 222, 222, 226, 226, 230, 230, 232, 235, 235, 237, 243, 252, 252, 257, 259, 259], "ζ = 1/4*": [21, 25, 51, 62, 71, 76, 82, 87, 91, 95, 97, 101, 101, 104, 108, 114, 114, 116, 126, 131, 141, 155, 173, 175, 181, 185, 194, 198, 201, 214, 215, 218, 221, 225, 227, 228, 229, 232, 234, 237, 237, 241, 243, 250, 251, 254, 258, 259], "ζ = 1/2": [39, 43, 56, 61, 64, 66, 81, 84, 86, 91, 97, 103, 105, 107, 110, 112, 117, 124, 128, 130, 138, 146, 172, 177, 179, 191, 194, 198, 204, 208, 213, 213, 222, 223, 224, 230, 231, 235, 236, 237, 244, 244, 246, 247, 249, 249, 258, 259]}, "(ζ, ζ, 0)": {"ζ = 0": [0, 0, 0, 60, 85, 90, 90, 94, 94, 96, 96, 98, 98, 101, 105, 116, 117, 117, 119, 119, 134, 170, 170, 170, 188, 188, 193, 194, 200, 217, 220, 222, 222, 222, 226, 226, 230, 230, 232, 235, 235, 237, 243, 252, 252, 257, 259, 259], "ζ = 1/4*": [31, 35, 61, 63, 69, 71, 79, 87, 87, 92, 98, 100, 100, 104, 108, 113, 115, 118, 127, 135, 145, 155, 167, 168, 179, 186, 194, 198, 204, 212, 214, 218, 221, 225, 227, 228, 232, 232, 234, 238, 240, 243, 244, 248, 251, 252, 258, 259], "ζ = 1/2": [58, 58, 62, 64, 64, 64, 64, 72, 87, 94, 96, 106, 106, 106, 106, 106, 107, 138, 138, 141, 148, 149, 153, 153, 176, 178, 194, 206, 212, 212, 215, 215, 217, 221, 225, 230, 230, 240, 240, 242, 243, 243, 243, 244, 250, 250, 257, 258]}, "(0, 0, ζ)": {"ζ = 0": [0, 0, 0, 60, 85, 90, 90, 94, 94, 96, 96, 98, 98, 101, 105, 116, 117, 117, 119, 119, 134, 170, 170, 170, 188, 188, 193, 194, 200, 217, 220, 222, 222, 222, 226, 226, 230, 230, 232, 235, 235, 237, 243, 252, 252, 257, 259, 259], "ζ = 1/4*": [18, 18, 53, 61, 79, 79, 83, 89, 96, 97, 97, 103, 105, 105, 107, 109, 109, 115, 130, 130, 133, 158, 171, 171, 189, 191, 191, 191, 204, 213, 213, 213, 217, 220, 230, 230, 230, 231, 232, 232, 241, 246, 247, 250, 250, 257, 258, 258], "ζ = 1/2": [29, 29, 67, 67, 68, 68, 87, 87, 95, 95, 103, 103, 109, 109, 111, 111, 112, 112, 133, 133, 135, 135, 172, 172, 190, 190, 197, 197, 204, 204, 208, 208, 217, 217, 230, 230, 232, 232, 233, 233, 246, 246, 248, 248, 253, 253, 258, 258]}}, "density_of_states": {"bin_width_cm-1": 20, "percent_of_modes": [0, 1, 4, 9, 11, 12, 6, 5, 4, 7, 11, 15, 16, 0]}, "mean_frequency_cm-1": 164, "mean_frequency_by_element_cm-1": {"Pd": 143, "Se": 185}, "debye_temperature_of_the_mean_frequency_K": 315, "widest_gap_cm-1": 0, "zero_point_energy_meV_per_atom": 30.5, "vibrational_free_energy_meV_per_atom": {"50 K": 30, "100 K": 26, "200 K": 6, "298 K": -24, "600 K": -161, "1000 K": -402}, "vibrational_entropy_J_per_K_mol_atoms": {"50 K": 3.9, "100 K": 11.9, "200 K": 25.3, "298 K": 34.4, "600 K": 51.2, "1000 K": 63.9}, "isochoric_heat_capacity_J_per_K_mol_atoms": {"50 K": 7.4, "100 K": 15.9, "200 K": 21.9, "298 K": 23.5, "600 K": 24.6, "1000 K": 24.8}, "isochoric_specific_heat_at_298_K_J_per_g_K": 0.253, "mean_on_site_force_constant_N_per_m": {"Pd": 158, "Se": 177}, "rms_displacement_along_one_axis_at_298_K_Å": {"Pd": 0.09, "Se": 0.084}, "rms_displacement_along_one_axis_at_0_K_Å": {"Pd": 0.038, "Se": 0.038}, "rms_displacement_by_axis_at_298_K_Å": {"Pd": {"c": 0.088, "perpendicular to c": 0.091}, "Se": {"c": 0.081, "perpendicular to c": 0.085}}}, "structure": {"cell": {"a": 6.789, "c": 6.96}, "sites": [["Pd", "2c", 0, 0.5, 0], ["Pd", "2e", 0, 0, 0.25], ["Pd", "4j", 0.4683, 0.2599, 0], ["Se", "8k", 0.1935, 0.3077, 0.229]], "relaxed_in": "r²SCAN", "starting_structure": "a calculated one from the Materials Project"}, "ground_state": {"method": "r²SCAN", "program": "dft", "energy_above_hull_meV_per_atom": 0, "magnetic_order": "none"}, "notes_on_the_results": {"notes": ["The zone's boundary is listed only where a wave doubles the cell. The softest mode there has 52% of its kinetic energy on Se and 48% on Pd, and moves the atoms mostly perpendicular to c.", "The spectrum has no gap wider than 6 cm⁻¹.", "It's calculated as a metal, without LO–TO splitting, so if the real crystal has a gap, the top of each band of modes may be too low.", "The remaining notes are on the crystal's structure and ground state.", "The ground state's bands, in r²SCAN, touch or overlap only slightly, and that functional can close a real gap."]}, "run_times": {"this_property": ["r²SCAN single point, 66 runs: from 24 s (16 atoms, 288 k-points) to 5.6 min (32 atoms, 144 k-points) on 16 vCPUs, summing to 2.1 h.", "phonopy, phonon spectrum and thermal properties from given force constants (16 atoms): 2 s on 4 vCPUs (AMD EPYC).", "phonopy, phonon density of states from given force constants (16 atoms): 2 s on 4 vCPUs (AMD EPYC).", "phonopy, phonon dispersion from given force constants (16 atoms): 2 s on 4 vCPUs (AMD EPYC).", "Together these used 33 vCPU-hours."]}}